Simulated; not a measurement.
{"formula": "SbSI", "space_group": "Pnma", "property": "dielectric response", "method": {"name": "r²SCAN perturbation theory for the field, and r²SCAN+rVV10 finite displacements for the vibrations, at 0 K", "program": "dft", "known_error": "In our tests against measurements, in r²SCAN, electronic permittivities of main-group and closed-shell compounds were typically 4% too high (65 crystals), and static ones over 40 were from 6 to 130% too high, the largest worst (8, mostly measured at room temperature)."}, "notes": ["The indices and the reflectance, at normal incidence, hold well below the gap and above the vibrations, and the polarisability is by Clausius and Mossotti's relation. A single permittivity is a mean over directions, and the single index and the reflectance follow from the mean electronic permittivity. The principal indices are listed lowest first, and the birefringence is their spread.", "Tensors have x along a and y in the plane of a and b, and a Born tensor is that of the atom at its site's listed position, with a row for each direction of the field.", "The listed frequencies are harmonic, at Γ and transverse, with each degenerate set given once. Stability away from Γ wasn't calculated.", "The values leave out spin–orbit coupling.", "The remaining notes are on the crystal's structure and ground state.", "The gap in r²SCAN+rVV10 is typically 20 to 30% too narrow, by our tests.", "With spin–orbit coupling a gap in r²SCAN+rVV10 is usually too narrow, so it needn't be nearer the real one than the gap without."], "caution": "The crystal's structure or ground state is in some doubt; see the notes after the results.", "values": {"static_permittivity": 119, "electronic_permittivity": 9.05, "ionic_permittivity": 110, "refractive_index": 3.01, "principal_refractive_indices": [2.528, 2.944, 3.477], "birefringence": 0.949, "reflectance_below_the_gap": 0.251, "electronic_polarisability_Å3_per_formula_unit": 15.7, "static_permittivity_tensor": [[8.51, 0, 0], [0, 331, 0], [0, 0, 17.5]], "electronic_permittivity_tensor": [[6.39, 0, 0], [0, 12.1, 0], [0, 0, 8.67]], "born_charges_e": [{"site": "Sb", "mean": 4.28, "tensor": [[2.06, 0, -0.12], [0, 6.95, 0], [0.97, 0, 3.81]]}, {"site": "S", "mean": -2.21, "tensor": [[-0.95, 0, 0.05], [0, -3.88, 0], [1.0, 0, -1.8]]}, {"site": "I", "mean": -2.06, "tensor": [[-1.11, 0, 0.66], [0, -3.07, 0], [0.97, 0, -2.01]]}], "infrared_active_frequencies_cm-1": [29, 31, 54, 63, 78, 114, 117, 175, 242, 250, 317, 324], "permittivity_that_each_adds": [0.21, 104, 1.2, 0.11, 0.25, 1.13, 0.14, 2.42, 0.33, 0.03, 0.16, 0.08], "other_optical_frequencies_cm-1": [25, 38, 39, 47, 50, 53, 70, 72, 75, 79, 110, 121, 140, 151, 176, 220, 222, 236, 243, 322, 325], "highest_polar_longitudinal_frequency_cm-1": 331}, "measured": ["Measured on SbSI (phase not stated): electronic permittivity 10 (along c, 295 K).", "Measured on SbSI (phase not stated): refractive index 3.2 (single crystal, middle principal value, typical value).", "Measured on SbSI (phase not stated): refractive index 2.7 (single crystal, least principal value, typical value).", "Measured on SbSI (phase not stated): static permittivity 2000 (273 K, at 100 kHz).", "Measured on SbSI (phase not stated): static permittivity 2200 (273 K)."], "structure": {"cell": {"a": 8.632, "b": 4.086, "c": 10.234}, "sites": [["Sb", "4c", 0.1174, 0.25, 0.1239], ["S", "4c", 0.3459, 0.25, 0.4549], ["I", "4c", 0.0092, 0.25, 0.6731]], "relaxed_in": "r²SCAN+rVV10", "starting_structure": "a measured one from the Crystallography Open Database"}, "ground_state": {"method": "r²SCAN+rVV10", "program": "dft", "energy_above_hull_meV_per_atom": 0, "magnetic_order": "none"}, "notes_on_the_results": {"notes": ["Of the 110 that the ions add to the mean permittivity, 104 comes from the vibration at 31 cm⁻¹ (kinetic energy 55% Sb and 44% I). The lowest vibration that adds 0.1 or more is at 29 cm⁻¹ (51% I, 39% Sb and 10% S), and adds 0.21. The polar vibrations' mean frequency, weighted by what each adds and taken over inverse squares, is 31 cm⁻¹.", "The lowest optical vibration's kinetic energy is 91% Sb, and the highest one's 90% S.", "The structure's symmetry forbids piezoelectricity.", "The remaining notes are on the crystal's structure and ground state.", "Only estimates put some other structures of this formula higher, so one may still be lower. They rest on stored DFT results in the DFT code's r²SCAN, shifted by a fit to the scale of the DFT code's r²SCAN+rVV10. Only the shift depends on structures that a learned potential relaxed."]}, "run_times": {"this_property": ["r²SCAN+rVV10 finite-difference Γ-point phonons with their ground state (12 atoms, 40 k-points): 68 s on 16 vCPUs (Intel Xeon).", "r²SCAN DFPT permittivity and Born charges with their ground state (12 atoms, 40 k-points, further k-points of its own for the field's response): 70 s on 16 vCPUs (AMD EPYC).", "Together these used 37 vCPU-minutes."]}}